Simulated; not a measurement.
{"formula": "Sc2Pt4GaSi3", "space_group": "P-4m2", "property": "optical response and colour of a metal", "method": {"name": "r²SCAN", "program": "dft", "known_error": "In our tests on 21 metals, its reflectance near 633 nm missed the measured one by 4 percentage points in the median, but by 19 to 28 in copper, TiN and AuAl₂, and in an earlier test by 38 in VN."}, "notes": ["The spectrum is that of independent particles, without local fields or spin–orbit coupling. The free electrons' damping isn't calculated, but taken as 0.1 eV. The transitions between bands are smeared by 0.1 eV, and their lifetimes, which would smooth peaks and dips, are left out.", "A reflectance is a flat surface's at normal incidence, and the colour is that of its mirror reflection in daylight. They and ε are means over polarisations. The film is free-standing and has that mean ε, and the sunlight is AM1.5G. The sphere is far smaller than the wavelength, and a value for a range is a mean over photon energy. The dip is the lowest clear local minimum from 390 to 750 nm, and its place is only rough.", "The lowest plasmon is taken as the first energy at which ε₁ rises through zero with an ε₂ under 2, or under 5 if that zero is sharp. The strongest peak of energy loss can lie far higher. Over 8 eV ε₁ often grazes zero, so the plasmon can be many eV wide, and another zero could have counted. Its energy hasn't been tested against measurement."], "values": {"unscreened_plasma_energy_of_free_electrons_eV": 4.13, "polarisation_of_plasmon_and_onset": "none, as they are those of the mean ε", "lowest_plasmon_eV": 18.73, "interband_onset_eV": null, "reflectance_percent": {"450 nm": 45, "550 nm": 43, "633 nm": 48, "650 nm": 49}, "permittivity_at_633_nm": {"ε1": 1.1, "ε2": 15}, "dip_in_reflectance": {"wavelength_nm": 510, "reflectance_percent": 42}, "interband_ε2": {"0.5 eV": 57, "0.75 eV": 24, "1 eV": 23, "1.25 eV": 19, "1.5 eV": 18, "2 eV": 14, "3 eV": 14, "5 eV": 7.6}, "colour_CIELAB": {"L*": 72, "a*": 4, "b*": 0, "C*": 4}, "sunlight_absorbed_by_an_opaque_piece_percent": 46, "daylight_through_a_10_nm_film_percent": 33, "width_of_hyperbolic_range_eV": 0.0, "absorption_of_a_small_sphere_in_water_um2_per_um3": {"400 to 700 nm": 15, "700 to 1350 nm": 7.1}, "mean_interband_ε2_from_800_to_2500_nm": 24}, "structure": {"cell": {"a": 3.933, "c": 10.605}, "sites": [["Sc", "2g", 0, 0.5, 0.2421], ["Pt", "1a", 0, 0, 0], ["Pt", "1b", 0.5, 0.5, 0], ["Pt", "2g", 0, 0.5, 0.6443], ["Ga", "1c", 0.5, 0.5, 0.5], ["Si", "1d", 0, 0, 0.5], ["Si", "2g", 0, 0.5, 0.8606]], "relaxed_in": "r²SCAN", "starting_structure": "a calculated one from the Alexandria database"}, "ground_state": {"method": "r²SCAN", "program": "dft", "energy_above_hull_meV_per_atom": 70, "magnetic_order": "none"}, "notes_on_the_results": {"notes": ["The free electrons' plasma energy is 4.13 eV (4.1 across c and 4.2 along c). The mean ε₁ first rises through zero at 1.44 eV, but with an ε₂ of 18 that is too damped to count as a plasmon. The lowest zero that is sharp, or has little loss, is the plasmon at 18.73 eV.", "The mean ε₂ of the transitions between bands is already over 1 at 0.3 eV, the lowest energy that is looked at, so no onset is given. A clear window, in which it stays under 1 just above the plasmon, is looked for only where the plasmon lies under 5 eV.", "At 633 nm, by axis, ε is 3.4 + 15i across c and −3.6 + 15i along c. Depending on the polarisation, it reflects 45% across c and 54% along c, a contrast of 9 points.", "The absorption of a small sphere of it in water has no strong, clear peak between 0.5 and 5 eV, but rises to 61 μm² per μm³ by 5 eV. The sphere's plasmon needs ε₁ near −3.5 and a small ε₂.", "From 4.30 eV to 5.48 eV, ε₁ is negative for one polarisation and positive for another, and that is the widest of several such stretches. But to count as hyperbolic it has to be larger in size than ε₂ in both, and no such range is 0.05 eV wide. Within that stretch it comes nearest at 4.84 eV, where ε is 1.6 + 8.0i across c and −3.1 + 7.0i along c."]}, "run_times": {"this_property": ["r²SCAN single point with independent-particle optics (10 atoms, 384 k-points, 192-point k-mesh for the optics, 141 bands, k·p interpolation between the k-points): 77 s on 4 vCPUs (AMD EPYC)."]}}